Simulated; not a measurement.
{"property": "core-level binding energies and their shifts (XPS)", "surface": "TiN(111), with a full layer of O in the places of the next N, and H on one O in three", "species": "What this step leaves on the surface.", "step": "First ligand exchange, on TiN(111), with a full layer of O in the places of the next N, and H on one O in three: MoO₂Cl₂ binds at O–H and loses Cl as HCl", "equation": "O–H* + MoO₂Cl₂ → O–MoO₂Cl* + HCl", "notation": "A star marks what is bound to the surface.", "molecules": ["MoO₂Cl₂, dichlorodioxomolybdenum", "HCl, hydrogen chloride"], "structure_from": "r²SCAN+rVV10 in our DFT code relaxed it, after a search with a learned potential. In that functional the step's energy is -0.31 eV, where a negative one is downhill. That doesn't show that the step occurs, and the product may have lower forms.", "series": ["Core levels after a step on several surfaces: MoO₂Cl₂ binds at X–H and loses Cl as HCl, changing the surface"], "slab": "The slab was cut from the bulk crystal, with 7 atomic layers, of which 4 are Ti. The lowest 3 are held at the bulk's places. A held layer of O covers its back. Here its cell has 48 Ti, 36 N, 26 O, 3 H, Mo and Cl in all, on 0.93 nm², which makes 1.08 of the added species per nm². The full, ordered layer is an idealised ending.", "definition": "A binding energy is the energy that takes one electron out of that atom's core shell, with the other electrons relaxed and the nuclei held, as in the main line of an X-ray photoelectron spectrum (XPS). It counts from the Fermi level. For a shift from a gas, the clean face's work function is added. A shift is this line less the other, so that a positive one is a higher binding energy. Its initial-state part is the change in the depth of the shell's Kohn–Sham level without a hole, and its final-state part is the rest, which is negative where the hole is better screened. Satellites, multiplets and vibrations are left out.", "method": "Plane-wave PAW DFT in VASP 6.6.1, in r²SCAN, RPBE and PBEsol, all on that one structure, with a cutoff of 450 eV, real-space projectors, Gaussian smearing of 0.15 eV, a shifted 3×3 mesh, and the Coulomb kernel cut off across the vacuum. The PAW files are Ti_sv, N_GW, O, H, Mo_sv and Cl_GW. Each energy is the difference of two self-consistent total energies, with and without the hole (ΔSCF). The hole is spherical and has no spin, and the rest of the core is frozen. The runs have no spin. The electron goes to the Fermi level. Our own classical correction, for a charge and its mirror image with the calculated dipole, takes out the repulsion of the hole's periodic images. Charges are Bader's, from critic2, and count the hole's own. They're only a rough guide to a shift, since a hole makes its atom's basin swell, and the border between two atoms of one element moves easily. So a species' gain of Bader electrons overstates what the hole draws from the slab, most of all where its atom is bonded to the surface. A bond here is a distance within about 0.4 Å of the sum of two covalent radii.", "scale": "The calculation gives only differences, so each functional is made to match one measured line of each element, which no shift depends on: Mo 3d5/2 at 227.9 eV from the Fermi level in molybdenum (as given by the X-Ray Data Booklet); Cl 2p3/2 at 207.39 eV in HCl gas (as given by Beach, 1985); O 1s at 539.9 eV in H2O gas (as given by Ozaki et al., 2016); N 1s at 405.52 eV in NH3 gas (as given by Jana and Herbert, 2023); Ti 2p3/2 at 453.8 eV from the Fermi level in titanium (as given by the X-Ray Data Booklet).", "known_errors": "Our lab check was on faces of metals, clean and with atoms or small molecules. r²SCAN missed 19 measured shifts of the substrate's own top atoms by 0.07 eV on average, or 20% of their mean size (RPBE by 0.06 eV and PBEsol by 0.06 eV), and by 0.1 at most, and had the right sign in 15 of the 15 of 0.2 eV or more. It missed 34 binding energies by 0.20 eV on average, or 0.05% (RPBE by 0.26 eV and PBEsol by 0.27 eV), and by 0.7 at most. In a change of those from one species or surface to another it missed by 0.29 eV, or 23% of the changes' mean size. That met our own marks. It had no case like this one, with such a species on this sort of substrate, so these values' errors may be larger. A transition metal's own line in a compound is less sure: r²SCAN missed 6 measured shifts of Ti, Cr, Fe and Co between gases by 0.45 eV on average, or 18% (HSE06 by 0.30 eV). The scale of Mo and Ti is set in a metallic crystal, and carries over to other materials less well. On such scales r²SCAN's binding energies of gases were off from measurements by -0.1 to +0.1 eV for Sn, -1.2 to -0.3 eV for Ti, -1.1 to -0.3 eV for Cr, +0.3 to +0.4 eV for Fe and +0.2 to +0.9 eV for Co (at most 0.3%), and no other element was tested. A distance between such a line and another element's has that error too, and shifts between like compounds should be surer. On the molecules by which we chose the PAW files, r²SCAN's shifts differed on average from those of all-electron PySCF, whose whole core relaxes, by 0.17 eV for Mo (3%; 4 molecules; 0.04 eV in the final-state part alone), 0.09 eV for Cl (3%; 7 molecules; 0.03 eV in the final-state part alone), 0.03 eV for O (2%; 8 molecules; 0.05 eV in the final-state part alone), 0.04 eV for N (1%; 8 molecules; 0.02 eV in the final-state part alone) and 0.09 eV for Ti (3%; 3 molecules; 0.10 eV in the final-state part alone). In tests on Al, Cu or Ru, a line moved by 0.02 eV on average and 0.07 at most with the holes twice as far apart, at the same coverage (6 holes, in PBEsol); by 0.01 eV on average and 0.02 at most with a finer k-mesh (6 holes, in PBEsol); by 0.04 eV on average and 0.14 at most with a cutoff of 600 eV and exact projectors (6 holes, in r²SCAN). At the top of a tall species the holes' distance moved one by 0.11 eV. No thicker slab of a metal was tested. No shift of a surface species from a free molecule was checked against measurements, and such a one also has the error of the face's vacuum level. The lines are for this coverage, and include the field of the species in the other cells. In three PBEsol tests outside metals, a quarter of the coverage moved a line by 0.14 to 0.37 eV, or 14 to 27% of the species' change to the vacuum level. A line also depends on its structure: bonds 0.02 Å shorter moved one molecule's Hf 4f by 0.22 eV.", "substrate": {"about": "Its own lines are of a hole in a supercell of 128 atoms of the bulk crystal, at the slab's calculated lattice. The scales' crystals have lattices of their own, so even a pure metal's line can differ a little from the one that sets its scale.", "binding_energy_eV": {"Ti 2p3/2": {"r²SCAN": 454.73, "RPBE": 454.75, "PBEsol": 454.76}, "N 1s": {"r²SCAN": 397.22, "RPBE": 397.22, "PBEsol": 397.43}}, "clean_face's_work_function_eV": {"r²SCAN": 3.48, "RPBE": 3.35, "PBEsol": 3.56}, "work_function_with_the_species_in_r²SCAN_eV": 4.73}, "lines": [{"line": "Mo 3d5/2", "atom": "Mo1", "which_is": "Mo in ClMoO2, bonded to 2 O and Cl, and to O of the surface", "atoms_like_it_with_itself": 1, "bond_lengths_ang": {"O": [1.7, 1.7], "Cl": [2.25], "surface O": [1.91]}, "height_over_the_clean_face's_outermost_heavy_atom_ang": 2.0, "binding_energy_eV": {"r²SCAN": 230.49, "RPBE": 230.31, "PBEsol": 230.29}, "shifts": [{"from": "free MoO2Cl2's Mo bonded to 2 O and 2 Cl", "eV": {"r²SCAN": -5.64, "RPBE": -5.49, "PBEsol": -5.3}, "initial-state_part_in_r²SCAN_eV": -1.42, "final-state_part_in_r²SCAN_eV": -4.22}], "in_r²SCAN": {"bader_charge_without_and_with_the_hole_e": [2.47, 2.02], "species'_gain_of_bader_electrons_with_the_hole": 1.22, "correction_for_the_hole's_images_already_included_eV": -0.01}}, {"line": "Cl 2p3/2", "atom": "Cl2", "which_is": "Cl in ClMoO2, bonded to Mo", "atoms_like_it_with_itself": 1, "bond_lengths_ang": {"Mo": [2.25]}, "height_over_the_clean_face's_outermost_heavy_atom_ang": 2.9, "binding_energy_eV": {"r²SCAN": 199.02, "RPBE": 199.07, "PBEsol": 199.08}, "shifts": [{"from": "free MoO2Cl2's Cl bonded to Mo", "eV": {"r²SCAN": -4.04, "RPBE": -4.01, "PBEsol": -3.93}, "initial-state_part_in_r²SCAN_eV": -1.48, "final-state_part_in_r²SCAN_eV": -2.56}], "in_r²SCAN": {"bader_charge_without_and_with_the_hole_e": [-0.47, 0.05], "species'_gain_of_bader_electrons_with_the_hole": 0.84, "correction_for_the_hole's_images_already_included_eV": -0.05}}, {"line": "O 1s", "atom": "O3", "which_is": "O in ClMoO2, bonded to Mo", "atoms_like_it_with_itself": 2, "bond_lengths_ang": {"Mo": [1.7]}, "hydrogen_bonds": ["accepted from O, 1.86 Å from the H"], "height_over_the_clean_face's_outermost_heavy_atom_ang": 2.4, "binding_energy_eV": {"r²SCAN": 530.41, "RPBE": 530.39, "PBEsol": 530.56}, "shifts": [{"from": "free MoO2Cl2's O bonded to Mo", "eV": {"r²SCAN": -4.5, "RPBE": -4.5, "PBEsol": -4.35}, "initial-state_part_in_r²SCAN_eV": -1.48, "final-state_part_in_r²SCAN_eV": -3.02}], "in_r²SCAN": {"bader_charge_without_and_with_the_hole_e": [-0.85, -0.62], "species'_gain_of_bader_electrons_with_the_hole": 0.93, "correction_for_the_hole's_images_already_included_eV": 0.0}}, {"line": "O 1s", "atom": "O4", "which_is": "surface O bonded to 3 Ti, and to Mo of the species", "atoms_like_it_with_itself": 1, "bond_lengths_ang": {"Ti": [2.12, 2.15, 2.15], "species Mo": [1.91]}, "height_over_the_clean_face's_outermost_heavy_atom_ang": 0.0, "binding_energy_eV": {"r²SCAN": 531.74, "RPBE": 531.6, "PBEsol": 531.84}, "in_r²SCAN": {"bader_charge_without_and_with_the_hole_e": [-1.27, -0.82], "correction_for_the_hole's_images_already_included_eV": 0.0}}, {"line": "O 1s", "atom": "O5", "which_is": "surface O bonded to 3 Ti", "atoms_like_it_with_itself": 1, "bond_lengths_ang": {"Ti": [1.95, 1.96, 1.98]}, "height_over_the_clean_face's_outermost_heavy_atom_ang": -0.1, "binding_energy_eV": {"r²SCAN": 530.11, "RPBE": 530.0, "PBEsol": 530.2}, "in_r²SCAN": {"bader_charge_without_and_with_the_hole_e": [-1.19, -0.79], "correction_for_the_hole's_images_already_included_eV": 0.0}}], "agreement_of_the_functionals": {"shifts_whose_sign_they_agree_on": 3, "shifts_whose_sign_they_disagree_on": 0, "their_mean_span": "0.21 eV, or 4% of the shifts' mean size"}, "clean_face's_top_atoms'_binding_energies_in_r²SCAN_eV": ["O bonded to H and 3 Ti, 0.0 Å deep: 532.67", "O bonded to 3 Ti, 0.1 Å deep: 530.14"], "structure": {"about": "In Å, with z along the outward normal. The atoms with lines are numbered, and the rest of the species and the slab's nearest atoms follow.", "cell_ang": [[10.347, 0.0, 0.0], [-5.174, 8.961, 0.0], [0.0, 0.0, 23.0]], "atoms": ["Mo1 0.00 0.00 0.00", "Cl2 0.09 -2.02 0.99", "O3 1.37 0.92 0.43", "O4 -0.02 -0.11 -1.91", "O5 -0.01 -3.08 -2.10", "O -1.43 0.81 0.46", "H 2.46 1.37 -1.00", "H -2.51 1.33 -1.00", "Ti -1.74 -3.09 -3.00", "Ti 0.87 -4.58 -3.00", "Ti 0.90 -1.64 -3.10", "Ti -1.74 -0.15 -3.15", "Ti 0.83 1.43 -3.15", "O 2.58 1.40 -1.97", "O -2.59 1.39 -1.97", "N -0.86 -4.57 -4.27", "N -0.86 -1.60 -4.29", "N 1.71 -3.10 -4.28", "N -0.88 1.40 -4.28", "N 1.72 -0.10 -4.27", "O -2.58 -1.59 -2.07", "O -2.59 -4.57 -2.08", "O 0.00 -6.07 -2.08", "O 0.00 2.87 -2.08", "O 2.58 -1.58 -2.07", "O 2.58 -4.59 -2.08", "Ti -0.01 -3.08 -5.49", "Ti -1.69 -6.02 -3.09", "Ti 3.38 -3.08 -3.08"]}, "run_times": ["the ground state of a slab in VASP, in PBEsol and then RPBE and then r²SCAN (115 atoms): 2,715 s on 16 vCPUs (AMD EPYC).", "a core hole of a slab in VASP, in PBEsol and then RPBE and then r²SCAN, 5 runs (115 atoms): 3,110 to 5,164 s each on 16 vCPUs (AMD EPYC, Intel Xeon)."]}